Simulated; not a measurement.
{"formula": "Ag3WO3F3", "space_group": "R3", "property": "refractive index and optical absorption", "method": {"name": "r²SCAN by independent particles, moved to HSE06's gap, without excitons, local fields, phonons or spin–orbit coupling", "program": "dft", "known_error": "In our tests on 54 crystals with direct gaps over 1.2 eV, it missed the refractive index measured below the gap by 3% on average, while Abbe numbers were about a quarter too high, and absorption near the edge was often only half the measured."}, "notes": ["If p, d or f levels of W form a band edge, spin–orbit coupling mixes them, which can brighten a weak or forbidden transition, though not one that parity forbids, and can shrink the spread between polarisations.", "The onsets share the error of HSE06's gap. In our tests on 25 oxides of early transition metals to which it gave 2 to 4 eV, HSE06 missed the measured gap, mostly an edge of absorption, by 0.4 eV on average, and was usually too wide.", "The remaining notes are on the crystal's structure and ground state.", "r²SCAN puts Cu's and Ag's filled d levels too high, so such a compound's gap is typically 0.8 to 1.5 eV too narrow, and can close."], "caution": "Some of these results are doubtful; see the notes after them.", "structure": {"cell": {"a": 5.949, "c": 13.728}, "sites": [["Ag", "3a", 0, 0, 0], ["Ag", "3a", 0, 0, 0.2253], ["Ag", "3a", 0, 0, 0.4865], ["W", "3a", 0, 0, 0.7554], ["O", "9b", 0.0261, 0.2817, 0.8123], ["F", "9b", 0.0957, 0.6925, 0.3183]], "relaxed_in": "r²SCAN", "starting_structure": "a calculated one, made by putting other elements into a structure from the Materials Project or the Crystallography Open Database and relaxing it with the learned potential PET-OMat"}, "values": {"refractive_index_at_long_wavelengths": 1.98, "electronic_permittivity": 3.91, "refractive_index_at_589_nm": 2.03, "refractive_index_at_589_nm_by_polarisation": {"across c": 2.1, "along c": 1.9}, "birefringence_at_long_wavelengths": 0.166, "birefringence_at_589_nm": 0.194, "abbe_number": 23, "onset_of_direct_absorption_at_1_per_μm_eV": 3.82, "onset_above_band_gap_eV": 0.62, "onset_of_direct_absorption_at_10_per_μm_eV": 4.46, "direct_absorption_at_589_nm_per_μm": 0, "efficiency_of_an_ideal_solar_cell_0.5_μm_thick_by_direct_absorption_percent": 0.3}, "ground_state": {"method": "r²SCAN", "program": "dft", "energy_above_hull_meV_per_atom": 0, "magnetic_order": "none"}, "notes_on_the_results": {"notes": ["Every transition is moved up by 1.29 eV, which makes the least direct gap 3.64 eV, as in HSE06. The band gap in HSE06 is 3.20 eV, and without phonons nothing is absorbed between the two.", "The transition across r²SCAN's least direct gap, at Γ, is weak: its Kane energy 2|p|²/m is 0.07 eV, as a mean over polarisations (0.11 across c and 0.00 along c). That is summed over the 2 transitions within about 0.03 eV of the lowest. The first transition at that point whose mean Kane energy is 1 eV or more lies 1.94 eV higher.", "Some polarisation reaches 1 per μm at 3.77 eV, and at 4.14 eV all of them do, a spread of 0.37 eV. By axis, it is first reached at 3.77 eV across c and 4.14 eV along c.", "Up to 11 eV, the mean ε₂, smoothed, has peaks of 2.0 at 4.6 eV, 5.1 at 5.4 eV and 3.5 at 8.6 eV.", "Spin–orbit coupling, which is left out, narrows the least direct gap by 0.10 eV, and may move the onsets by as much.", "The remaining notes are on the crystal's structure and ground state.", "The crystal's relaxation moved far from the starting structure."]}, "run_times": {"this_property": ["HSE06 single point with band energies (10 atoms, 4×4×4 k-mesh, bands at 1 k-point): 29 s on 16 vCPUs (AMD EPYC).", "r²SCAN single point with independent-particle optics, 2 runs (10 atoms, 5×5×5 k-mesh): 13 s (1 k-point for the optics, 20 empty bands) and 2.2 min (36 empty bands) on 4 vCPUs (AMD EPYC).", "Together these used 17 vCPU-minutes."]}}